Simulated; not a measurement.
{"formula": "AuGaS2", "space_group": "Cc", "property": "point defect", "of": {"defect": "Si on Ga's site"}, "method": {"name": "DD-RSH-CAM supercell at one k-point, with the atoms held where r²SCAN left them after a search in PBEsol, and corrected for its size", "program": "VASP 6.6.1, with our DFT code for the band gap and the permittivities, and pydefect 0.10.1 for the correction", "known_error": "Seventeen donors' levels were 0.19 eV from measured ones on average, but the six deeper than 0.1 eV were 0.4 off and the worst 1.7."}, "notes": ["Charges from +1 to −3 were calculated, in a supercell of 48 atoms whose images lie 10.6 Å apart. There, at one mean-value k-point, away from Γ, VASP relaxed 20 defect structures with PBEsol, and then, with r²SCAN, the best at each charge that the defect held. A relaxation stops, often at its first step in the second functional, once it is predicted to gain under 4 meV more in the first or 8 meV in the second, and that gain is counted. One that runs out of steps may have up to 50 meV left. The size correction (after Kumagai and Oba) uses a static permittivity of 8.5 to 10.8 by axis.", "Only the nearest neighbours are listed, so longer bonds may be left out.", "The remaining notes are on the crystal's structure and ground state.", "The gap in r²SCAN is typically 20 to 30% too narrow, by our tests.", "With spin–orbit coupling a gap in r²SCAN is usually too narrow, so it needn't be nearer the real one than the gap without."], "caution": "Some of these results are doubtful; see the notes after them.", "values": {"host_band_gap_eV": 2.6, "stable_charges": [1, -1, -2], "transition_levels": [{"charges": "+1/-1", "above_valence_band_eV": 2.1, "below_conduction_band_eV": 0.5}, {"charges": "-1/-2", "above_valence_band_eV": 2.54, "below_conduction_band_eV": 0.07}]}, "structure": {"cell": {"a": 8.648, "b": 8.611, "c": 6.265, "beta": 131.18}, "sites": [["Au", "4a", 0, 0.0125, 0], ["Ga", "4a", 0.0865, 0.3797, 0.4597], ["S", "4a", 0.1691, 0.38, 0.1793], ["S", "4a", 0.2568, 0.1706, 0.7707]], "relaxed_in": "r²SCAN", "starting_structure": "a calculated one from the Alexandria database"}, "ground_state": {"method": "r²SCAN", "program": "our DFT code", "energy_above_hull_meV_per_atom": 34, "magnetic_order": "none"}, "notes_on_the_results": {"notes": ["VASP then ran DD-RSH-CAM on six of the defect's structures and on the perfect cell, with the atoms held. Those are the states that were stable in r²SCAN or might become so, and the hybrid hasn't tested any other charge. The valence-band top is the perfect cell's highest level, moved by r²SCAN's step from its k-point to the true top, and the gap of 2.6 eV is DD-RSH-CAM's by our DFT code. These values leave out spin–orbit coupling, which narrows the ground state's gap by 0.15 eV. DD-RSH-CAM's share of exact exchange falls from 100% at short range to 15% at long range, which is the inverse of the crystal's electronic permittivity, and is half way between at 0.4 Å. Where a band edge is made of d levels whose shell isn't full, DD-RSH-CAM's gap can be far too wide: by 1 to 3 eV in the monoxides from MnO to NiO (Liu et al., 2020, J. Phys.: Condens. Matter 32, 015502). In our tests it is 0.7 eV too wide in TiO₂, whose shell is empty, and in LiCoO₂, whose cobalt has no moment, it is 6.5 eV where HSE06 gives 4.2.", "As the Fermi level rises through the gap, the defect's charge goes from +1 to −1, then −2. (+1/−1) lies 2.10 eV above the valence-band top and 0.50 eV below the conduction-band bottom. It takes more than one electron at once (negative U), and there the charge 0 lies 0.23 eV higher. (−1/−2) lies 2.54 eV above the valence-band top and 0.07 eV below the conduction-band bottom.", "Counting from the valence-band top, the study from r²SCAN's energies, in HSE06's gap of 2.1 eV, has (+1/0) at 1.65 eV; (0/−1) at 1.82 eV; (−1/−2) at 2.12 eV. That puts (+1/0) 0.49 eV, (0/−1) 0.32 eV and (−1/−2) 0.03 eV below HSE06's conduction-band bottom. That study's energy at a charge of 0 isn't plain r²SCAN's, whose self-interaction tends to spread a carrier. The trapped electron's energy is taken from its orbital, as calculated in the same structure without that carrier. Not all of that study's levels are settled.", "At a charge of +1, it has 4 S at 2.17 Å, where Ga had 4 S at 2.29 to 2.33 Å. At a charge of −1, it has 3 S at 2.32 to 2.34 Å, where Ga had 4 S at 2.29 to 2.33 Å (of which 1 S is now 3.13 Å away), and one S atom has moved 1.0 Å away from the defect's site. At a charge of −2, with one unpaired electron and 48% of the atoms' spin on one Ga, one Si and one Au, it has 3 S at 2.13 to 2.33 Å and 1 Ga at 2.50 Å, where Ga had 4 S at 2.29 to 2.33 Å (of which 1 S is now 4.26 Å away), and lies 1.0 Å off the site, and one S atom has moved 1.4 Å off its site.", "With self-interaction taken out, the study in r²SCAN traps an electron 0.49 eV from the conduction-band bottom, at a charge of 0. Methods can differ by half an eV or more on such a carrier, even on one structure.", "That near the conduction-band bottom, and at so high a charge, (−1/−2) may not lie in the gap at all, given the error of the correction for the cell's size.", "The remaining notes are on the crystal's structure and ground state.", "Learned potentials relaxed some other structures of this formula and put them higher, and DFT didn't calculate them, so one may still be lower."]}, "run_times": {"this_property": ["Our DFT code, r²SCAN DFPT permittivity and Born charges with their ground state (8 atoms, 100 k-points, further k-points of its own for the field's response): 38 s on 16 vCPUs (AMD EPYC).", "Our DFT code, RPA@r²SCAN dielectric matrix at one q-point with its ground state (8 atoms, 4 k-points, 732 empty bands, 150 eV screening cutoff): 35 s on 16 vCPUs (Intel Xeon).", "Our DFT code, DD-RSH-CAM single point (8 atoms, 60 k-points): 79 s on 16 vCPUs (Intel Xeon).", "Our DFT code, DD-RSH-CAM's screened stand-in single point with band energies (8 atoms, 60 k-points, bands at 4 k-points): 67 s on 16 vCPUs (AMD EPYC).", "Our DFT code, r²SCAN single point (8 atoms, 60 k-points): 22 s on 4 vCPUs (Intel Xeon).", "Our DFT code, HSE06 single point with band energies (8 atoms, 60 k-points, bands at 4 k-points): 75 s on 16 vCPUs (Intel Xeon).", "Our DFT code, r²SCAN single point with band energies (8 atoms, 5×5×5 k-mesh, bands at 4 k-points): 6 s on 4 vCPUs (AMD EPYC).", "Our DFT code, r²SCAN DFPT Γ-point phonons, permittivity and Born charges with their ground state (8 atoms, 100 k-points, further k-points of its own for the field's response): 90 s on 16 vCPUs (Intel Xeon).", "pydefect, finite-size charge corrections, 33 runs: 2 to 3 s each on 4 vCPUs (AMD EPYC), summing to 72 s.", "Its runs, timed or not, include those on the perfect crystal, and the semilocal search for the defect's structures."]}}